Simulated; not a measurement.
{"formula": "La3SiN3Se2", "space_group": "R-3", "property": "refractive index and optical absorption", "method": {"name": "r²SCAN by independent particles, moved to HSE06's gap, without excitons, local fields, phonons or spin–orbit coupling", "program": "dft", "known_error": "In our tests on 54 crystals with direct gaps over 1.2 eV, it missed the refractive index measured below the gap by 3% on average, while Abbe numbers were about a quarter too high, and absorption near the edge was often only half the measured."}, "notes": ["r²SCAN misplaces the f levels of La, so the transitions from or to them are unreliable.", "The onsets share the error of HSE06's gap. In our tests on 150 semiconductors to which it gave 1 to 4 eV, HSE06 missed the measured gap by 0.3 eV on average, and was up to about 1 eV too narrow in ionic ones.", "The remaining notes are on the crystal's structure and ground state.", "The gap in r²SCAN is typically 20 to 30% too narrow, by our tests."], "values": {"refractive_index_at_long_wavelengths": 2.43, "electronic_permittivity": 5.92, "refractive_index_at_589_nm": 2.57, "birefringence_at_long_wavelengths": 0.001, "birefringence_at_589_nm": 0.005, "abbe_number": 14, "onset_of_direct_absorption_at_1_per_μm_eV": 3.27, "onset_above_band_gap_eV": 0.15, "onset_of_direct_absorption_at_10_per_μm_eV": 3.61, "direct_absorption_at_589_nm_per_μm": 0, "efficiency_of_an_ideal_solar_cell_0.5_μm_thick_by_direct_absorption_percent": 2.4}, "structure": {"cell": {"a": 19.208, "c": 10.622}, "sites": [["La", "18f", 0.0139, 0.1473, 0.1169], ["La", "18f", 0.0206, 0.2526, 0.8089], ["La", "18f", 0.0829, 0.8553, 0.5189], ["Si", "18f", 0.0076, 0.0932, 0.7026], ["N", "18f", 0.0073, 0.0914, 0.3292], ["N", "18f", 0.0094, 0.1188, 0.8648], ["N", "18f", 0.0191, 0.1784, 0.6278], ["Se", "18f", 0.042, 0.542, 0.6651], ["Se", "18f", 0.0406, 0.2887, 0.3079]], "relaxed_in": "r²SCAN", "starting_structure": "a guess, made by putting other elements into another crystal's structure, and relaxing or resizing it with learned potentials"}, "ground_state": {"method": "r²SCAN", "program": "dft", "energy_above_hull_meV_per_atom": 0, "magnetic_order": "none"}, "notes_on_the_results": {"notes": ["Every transition is moved up by 0.60 eV, which makes the least direct gap 3.13 eV, as in HSE06. That is also its band gap, to within 0.02 eV.", "The transition across r²SCAN's least direct gap, at Γ, is weak: its Kane energy 2|p|²/m is 0.04 eV, as a mean over polarisations (0.06 across c and 0.00 along c). That is summed over the 2 transitions within about 0.03 eV of the lowest. The first transition at that point whose mean Kane energy is 1 eV or more lies 1.04 eV higher.", "Up to 10 eV, the mean ε₂, smoothed by 0.1 eV, has a peak of 8.3 at 5.2 eV.", "Sunlight (AM1.5G) offers 1.3 mA/cm² above the band gap of 3.12 eV, of which a film 500 nm thick on a mirror, with no reflection at its front, absorbs 0.9. With only the radiative loss of a perfect absorber with that gap, a film's efficiency would be 2.4%."]}, "run_times": {"this_property": ["HSE06 single point with band energies (54 atoms, 5 k-points, bands at 4 k-points): 1.8 min on 32 vCPUs (Intel Xeon).", "r²SCAN single point with independent-particle optics (54 atoms, 3×3×3 k-mesh, 681 bands, k·p interpolation between the k-points): 3.5 min on 16 vCPUs (Intel Xeon).", "r²SCAN single point with independent-particle optics (54 atoms, 3×3×3 k-mesh, 1 k-point for the optics, 315 empty bands): 58 s on 16 vCPUs (AMD EPYC).", "Together these used 2.1 vCPU-hours."]}}